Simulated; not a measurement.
{"material": "amorphous Sb₃₃Ge₂₇S₄₀", "family": "selector and phase-change alloys", "design": {"base": "Sb", "second": "Ge", "second_percent": 27, "third": "S", "third_percent": 40, "fourth": null, "fourth_percent": 0}, "nominal_atomic_percent": {"Ge": 27.0, "S": 40.0, "Sb": 33.0}, "method": "A learned potential (a NEP) cooled 6 melts of about 100 atoms (starting temperature 1200 K) at 0.7 K/ps, under 0.3 GPa, and another, PET-MAD, annealed them. r²SCAN+rVV10 then relaxed each glass's atoms and volume at 0 K. The melts were cooled under a load, which was chosen to bring six trial glasses near their measured densities. So fast a quench leaves more disorder than a real glass has, and the composition may really crystallise or unmix. The cells were relaxed in r²SCAN+rVV10 at one k-point, without spin, first by VASP and then more tightly by our DFT code, which moved a cell's atoms by up to 0.27 Å. The density, the neighbours, the spectrum and HSE06's levels are our DFT code's, of the cells as it left them. The moduli, the formation energy and any dielectric constant are VASP's, of the cells as VASP had left them. A cell counts as relaxed if no force is over 0.15 eV/Å. A learned potential proposes how the ions follow a strain or a field, and directions in which it slides are pinned. That can leave one cell's modulus a fifth too high. The moduli are Voigt's averages, an upper bound. Neighbours are counted within 0.4 Å of the sum of their covalent radii but not across four-membered rings, and their means are over the atoms. The mean bond length averages each kind of bond's median. The formation energy is from the elements' crystals and molecules, whose runs had their own cutoff and k-meshes, with no correction. The electrons' responses are plain r²SCAN's. The spectrum is our DFT code's, of independent electrons on a 2×2×2 mesh, with the empty bands raised by HSE06's shift. Tauc's line is fitted where α is 100,000 to 400,000 per cm. The index is at 1550 nm, from that spectrum alone. The index leaves out the defects' absorption, below the Tauc gap or under 0.25 eV in r²SCAN. A nearly gapless cell's index can be a fifth from the others'. In plain r²SCAN the mean gap of the cells is 0.53 eV at Γ, but 0.24 eV on the spectrum's mesh, so a gap at Γ can overstate a cell's band gap.", "check_against_measurements": {"summary": "Against measurements on chalcogenide films and glasses, this method's mean error, and its root-mean-square error in a change, were: density 3% low and 4% (32 cases, and 1 with no value); Young's modulus 14% low and 20% (32 cases); index 7% high and 11% (18 cases); dielectric constant κ 4% high and 24% (8 cases, and 2 with no value); Tauc gap 22% low and 29% (27 cases). Over amorphous materials of all sorts, they were 1% high and 2% for 50 bond lengths, and 1% high and 13% for 53 coordination numbers. Between like materials the Tauc gap did no better than predicting no change. There were too few cases to judge dielectric constant κ. No formation energy or thermal conductivity was compared. The check didn't have our DFT code's relaxation, spectra and levels, so the errors with those are untested.", "properties": {"density": {"bar": "met", "least_change_taken_as_resolved": "10%"}, "Young's modulus": {"bar": "missed, with an error in a change of 20%, against a bar of 13% and 44% for predicting no change", "least_change_taken_as_resolved": "22%"}, "refractive index": {"bar": "missed, with an error in a change of 11%, against a bar of 3.5% and 22% for predicting no change", "least_change_taken_as_resolved": "13%"}, "mean bond length": {"bar": "missed, with an error in a change of 2.7% among films, against a bar of 2% and 22% for predicting no change", "least_change_taken_as_resolved": "4%"}, "mean coordination number": {"bar": "missed, with an error in a change of 13% (15% among films), against a bar of 10% and 69% for predicting no change", "least_change_taken_as_resolved": "17%"}}, "failed": {"Tauc gap, between like materials": "an error in a change of 29%, against a bar of 9% and 24% for predicting no change"}}, "density_g_per_cm3": {"mean": 4.389, "standard_error": 0.032, "cells": 6}, "youngs_modulus_gpa": null, "refractive_index": {"mean": 3.859, "standard_error": 0.097, "cells": 6}, "static_dielectric_constant": {"mean": 25.849, "standard_error": 0.007, "cells": 2}, "tauc_gap_ev": {"mean": 0.646, "standard_error": 0.074, "cells": 6}, "mean_coordination": {"mean": 2.897, "standard_error": 0.012, "cells": 6}, "mean_bond_length_angstrom": {"mean": 2.512, "standard_error": 0.004, "cells": 6}, "formation_energy_ev_per_atom": {"mean": -0.089, "standard_error": 0.003, "cells": 6}, "reuss_lower_bound_on_youngs_modulus_gpa": null, "neighbours": {"Ge": {"Ge": {"number": 0.494, "median_distance_angstrom": 2.506}, "S": {"number": 2.259, "median_distance_angstrom": 2.269}, "Sb": {"number": 1.019, "median_distance_angstrom": 2.697}}, "S": {"Ge": {"number": 1.525, "median_distance_angstrom": 2.269}, "Sb": {"number": 0.583, "median_distance_angstrom": 2.49}}, "Sb": {"Ge": {"number": 0.833, "median_distance_angstrom": 2.697}, "S": {"number": 0.707, "median_distance_angstrom": 2.49}, "Sb": {"number": 1.596, "median_distance_angstrom": 2.902}}}, "spectrum": {"note": "Near and below the gap it includes the defect states that so fast a quench leaves. There one cell's transition can dominate, and so coarse a mesh can exaggerate it. Points that those lowest transitions dominate are left out.", "photon_energy_ev": [0.1, 1.1, 1.6, 2.1, 2.6, 3.1, 3.6], "epsilon_2": [0.0, 5.196, 6.259, 8.125, 9.946, 11.076, 11.512]}, "each_cells_hse06_gap_between_levels_at_gamma_ev": [0.626, 0.779, 0.605, 0.812, 0.984, 0.656], "hse06_shift_of_the_spectrum_ev": 0.3, "each_cells_refractive_index": [3.582, 4.005, 3.992, 3.594, 4.206, 3.822], "notes_on_the_results": {"why_null": "Values of youngs_modulus_gpa and reuss_lower_bound_on_youngs_modulus_gpa that aren't known to be sound are left out.", "remarks": ["Cell 1 gave no response to a field. The electrons didn't reach self-consistency.", "Cell 4 gave no response to a field. As VASP had left it, its gap in r²SCAN is under 0.25 eV on the spectrum's finer mesh, which is too narrow for a finite field, and its response is left out.", "HSE06's highest filled and lowest empty levels at Γ may be a defect's.", "HSE06's shift is how much further apart it puts the six levels on each side of the gap, on average, than r²SCAN does.", "Tauc's line is fitted to the cells' mean r²SCAN spectrum of independent electrons, raised by HSE06's shift, where α is 100,000 to 400,000 cm⁻¹.", "The cells that have a spectrum have a mean density of 4.389 g/cm³.", "These cells' mean spectrum absorbs at the index's wavelength (α is about 50,000 cm⁻¹), so that figure is the real part."]}, "run_times": ["melt and quench on a learned NEP in LAMMPS, and an anneal on PET-MAD-S 1.6, 6 runs (97 to 103 atoms): 857 to 1,533 s each on 4 vCPUs (AMD EPYC).", "r²SCAN+rVV10 relaxation in our DFT code, 6 runs (97 to 103 atoms): 44 to 145 s each on 8 vCPUs (AMD EPYC).", "r²SCAN optical spectrum and HSE06 levels in our DFT code, 6 runs (97 to 103 atoms): 77 to 128 s each on 16 vCPUs (AMD EPYC, Intel Xeon)."]}